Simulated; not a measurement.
{"formula": "Ba2ZnNpO6", "space_group": "Fm-3m", "property": "Mössbauer parameters", "of": {"nucleus": "237Np"}, "method": {"name": "r²SCAN", "program": "dft", "known_error": "In our tests its isomer shifts missed 6 measured ones by 6 mm/s on average, of a range of 92."}, "notes": ["The parameters are for atoms at rest. They are calculated with harder PAW data than usual. Velocities are for the γ ray of 59.54 keV. They are calculated without the U, on the structure and in the magnetic order that r²SCAN+U gave. The coupling is eQVzz, for the ground level's tabulated quadrupole moment Q of +3886 mb (Stone, IAEA, INDC(NDS)-0833, 2021).", "The isomer shift is against NpAl₂, from the density at the nucleus by a straight line that is fitted to the measured shifts of 6 sites. So few sites, of which only one is in a metal, make the known error itself unsure. The one of Np(VI) was missed by 16 mm/s when it was left out of the fit. We haven't compared this nucleus's calculated couplings with measured ones.", "Spin–orbit coupling is left out, which can move the gradients at and beside Np. In our tests it moved some heavy elements' by next to nothing, and Bi's in Bi₂Se₃ by over half.", "The gradients are those of the magnetic state, whose order, uneven filling of the orbitals or slight distortion can give a site a gradient or an asymmetry that the structure's symmetry forbids.", "The line was fitted to shifts from −57 to +35 mm/s, so one outside that range may be further off.", "The remaining notes are on the crystal's structure and ground state.", "The ground state's moments on neptunium are the spins alone, without the orbital moments that spin–orbit coupling brings. The real moments on neptunium, and their order, may be quite different, or they may vanish.", "With spin–orbit coupling a gap in r²SCAN+U is usually too narrow, so it needn't be nearer the real one than the gap without.", "r²SCAN+U can choose the wrong magnetic order, or give one to a crystal that really has none."], "caution": "The crystal's structure or ground state is in some doubt; see the notes after the results.", "structure": {"cell": {"a": 8.361}, "sites": [["Ba", "8c", 0.25, 0.25, 0.25], ["Zn", "4a", 0, 0, 0], ["Np", "4b", 0.5, 0.5, 0.5], ["O", "24e", 0.2531, 0, 0]], "relaxed_in": "r²SCAN+U (U = 1 eV on Np)", "starting_structure": "a calculated one from the Alexandria database"}, "values": {"sites": {"Np": {"isomer_shift_mm_per_s": -61, "quadrupole_coupling_mm_per_s": null}}}, "ground_state": {"method": "r²SCAN+U", "program": "dft", "energy_above_hull_meV_per_atom": 0, "magnetic_order": "antiferromagnetic"}, "notes_on_the_results": {"notes": ["At Np the calculation gives a quadrupole coupling eQVzz of +0.18 mm/s, from Vzz = +0.094 along ⟨100⟩ (towards a neighbouring O) and η = 0, with Vzz in 10²¹ V/m².", "No quadrupole coupling is given as a value, since the f shell may be partly filled, and this calculation can't be relied on for which of its orbitals are filled.", "No hyperfine field is given, since at Np it usually comes mostly from the 5f electrons' orbital moment, which needs spin–orbit coupling.", "The structure's symmetry would allow no gradient at Np, but the magnetic order, or a distortion too slight to be shown, breaks that symmetry.", "The remaining notes are on the crystal's structure and ground state.", "The electrons with a U may settle in several states, and this is the lowest that a search found in this cell."]}, "run_times": {"this_property": ["r²SCAN single point (20 atoms, 36 k-points, spin-polarised): 51 s on 4 vCPUs (Intel Xeon).", "r²SCAN single point (20 atoms, 150 k-points, spin-polarised): 25 s on 16 vCPUs (Intel Xeon).", "r²SCAN single point with electric field gradients (20 atoms, 150 k-points, spin-polarised, 800 eV cutoff): 52 s on 16 vCPUs (Intel Xeon).", "Together these used 24 vCPU-minutes."]}}